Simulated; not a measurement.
{"material": "amorphous SiO₂/largely crystalline HfO₂ with an oxide layer of 75% Sn and 25% Li", "family": "dipole layers between amorphous silica and largely crystalline hafnia", "design": {"dopant": "Sn", "codopant": "Li", "share": 25}, "added_cations_1e14_per_cm2": {"Li": 1.81, "Sn": 5.44}, "method": "Learned potentials made this structure. NEP89 quenched the two films, and PET-MAD relaxed them, and then, with every mass set to 25 u, melted the middle of the stack at 5000 K, held it at 3200 K for 4.5 ps, cooled it to 1400 K in 9 ps and then to 100 K, and relaxed it. r²SCAN at 500 eV (PAW, Γ point, dipole correction) then relaxed it for up to 12 steps, towards 0.12 eV/Å. Atoms tagged 0 stayed where the potentials put them, and those tagged 2 moved as one body. The undoped stacks' and crystalline oxides' values were calculated beforehand in the DFT code, with the same PAW files. A threshold shift is the vacuum step of a blank, which is the same stack with a layer of HfO₂, less this stack's.", "check_against_measurements": "This method missed its check: for six elements, differences between mean shifts were 0.32 V off, where 0.25 was allowed and predicting no change gives 0.44. That supports a large change's direction, and not its size. The other quantities are unchecked. No measured shift was compared for Li. No measured shift was compared for Sn.", "limits": "There is no silicon channel, gate metal or fixed charge, and the layer was put at the interface by hand. The potentials have no explicit long-range electrostatics. PET-MAD's energies favour large dipoles more than r²SCAN's do, so it probably exaggerates differences between layers. The slab's free faces can set its gap. The melt's height is fixed by an assumed volume for each oxide, which the added thickness mostly repeats.", "note": "This is one small glass. Its step scatters from glass to glass by 0.6 to 1.2 V, depending on the layer, so only the mean of many is a prediction. A state's shares are as the DFT code divides it among the atoms, and another division would give other shares.", "zero_of_the_shifts": "The blank only adds HfO₂ to HfO₂, which should shift nothing, yet its vacuum step lies 0.26 ± 0.05 V from that of the stack with no layer, for an unknown cause. So the zero of these shifts is unsure by about that much, and those from the blank were mostly more negative than the measured ones.", "threshold_shift_of_all_cells_V": {"mean": -0.307, "standard_error": 0.076, "cells": 122, "mean_from_the_stack_with_no_layer": -0.059}, "r2SCAN": {"vacuum_step_hafnia_less_silica_eV": -1.539, "slab_gap_eV": 2.797, "highest_filled_state_shares": {"Si": 0.0, "O": 0.94, "Hf": 0.06, "Sn": 0.0, "Li": 0.0}, "lowest_empty_state_shares": {"Si": 0.02, "O": 0.58, "Hf": 0.08, "Sn": 0.31, "Li": 0.01}, "threshold_shift_V": 0.379, "largest_force_left_eV_per_angstrom": 0.108, "dopants": {"Li": {"effective_coordination_number": 3.56, "oxygen_bond_angstrom": 2.014, "share_of_its_oxygens_on_Si": 0.57, "share_of_its_oxygens_on_Hf": 0.57}, "Sn": {"effective_coordination_number": 5.14, "oxygen_bond_angstrom": 2.034, "share_of_its_oxygens_on_Si": 0.32, "share_of_its_oxygens_on_Hf": 0.79}}, "Si_O_Si_bridges": 41, "oxygens_on_one_Si": 14, "O_O_bonds": 0}, "structure_from_the_learned_potentials": {"cell_angstrom": [10.5, 10.5, 29.0], "elements": "Si Si O O Si O Si O Si Si O O O O O O Si O O Si O O Si O O O O O Si O O O O Si O O Si Si O O Si O Si Si O O Si Si O O O O O O Si O O O O O O O Si O O Si O Si Si O O Si O O O O O O Hf O Hf O O O Hf O O O O O O O Hf O O Hf O O O Hf O Hf Hf Hf Hf O Hf O Hf Hf O Hf O O O O O Hf O O Hf Hf O O Hf Hf O O O O O O O O O Hf Hf O O O Hf O Hf Hf Sn O O Li O O O O O Sn Sn O Sn O Sn Li O Sn O O O", "tags": "010100001110000111011110010011111110011000011100010101100011100111101110222111122111211111221222111121221221211221212112212121111211122211211112111111111111111111111", "positions_angstrom": [[4.026, 0.804, 6.073], [8.672, 4.874, 10.395], [7.85, 9.579, 5.226], [8.038, 6.244, 9.768], [6.425, 9.243, 5.984], [7.815, 1.216, 8.44], [9.622, 6.257, 5.902], [5.628, 2.714, 8.72], [4.853, 8.077, 10.585], [2.84, 2.623, 10.573], [2.526, 6.132, 11.733], [0.784, 2.546, 5.382], [5.471, 4.987, 5.433], [0.204, 5.222, 5.201], [9.85, 6.064, 7.52], [5.936, 7.85, 9.395], [7.115, 2.223, 9.496], [1.696, 9.898, 9.346], [6.724, 6.075, 7.494], [6.603, 6.414, 9.064], [10.149, 4.661, 9.704], [3.594, 3.925, 10.068], [2.013, 3.846, 13.27], [9.876, 7.841, 5.555], [8.093, 5.905, 5.392], [4.764, 9.609, 11.162], [2.8, 4.302, 5.321], [1.184, 4.244, 7.394], [0.063, 5.824, 14.547], [7.53, 1.33, 10.894], [1.543, 6.243, 9.14], [2.087, 1.933, 9.318], [4.67, 2.506, 15.562], [4.774, 4.081, 8.987], [5.622, 5.263, 9.623], [3.598, 0.368, 7.606], [8.024, 10.09, 8.35], [2.074, 7.013, 10.475], [5.32, 7.029, 11.7], [4.524, 2.376, 5.916], [1.084, 0.961, 5.685], [5.212, 10.276, 5.6], [9.383, 9.387, 5.796], [8.512, 0.014, 11.147], [9.539, 7.02, 13.975], [3.95, 1.565, 11.086], [1.238, 4.073, 5.782], [2.177, 0.593, 8.395], [4.113, 4.438, 7.574], [1.887, 2.495, 14.187], [6.049, 7.687, 5.586], [3.382, 7.822, 9.959], [2.629, 0.649, 5.204], [8.248, 9.552, 9.858], [0.031, 0.299, 15.782], [6.734, 9.429, 7.586], [9.28, 9.691, 7.402], [1.032, 0.646, 7.272], [7.842, 3.609, 9.78], [1.838, 3.083, 11.782], [0.918, 8.12, 10.976], [10.432, 10.447, 5.103], [4.257, 4.004, 6.016], [8.232, 9.904, 12.602], [8.509, 4.992, 11.996], [1.053, 9.719, 10.812], [10.21, 0.157, 11.135], [0.467, 5.274, 8.414], [3.795, 0.166, 11.899], [0.846, 4.947, 13.426], [2.142, 10.366, 11.87], [6.55, 6.152, 5.899], [5.334, 9.577, 23.085], [7.8, 8.158, 21.742], [2.784, 9.701, 23.198], [9.531, 9.538, 15.63], [1.008, 6.23, 15.754], [0.065, 0.913, 21.243], [9.904, 4.217, 19.138], [10.307, 9.728, 23.241], [9.636, 1.154, 22.888], [1.256, 10.054, 19.551], [0.018, 7.922, 21.096], [1.052, 2.642, 19.532], [9.403, 4.492, 22.755], [3.088, 4.687, 17.291], [9.862, 1.618, 15.125], [8.651, 7.63, 17.478], [6.514, 9.521, 19.41], [0.098, 4.562, 21.146], [2.895, 6.358, 23.126], [7.824, 4.306, 21.571], [4.999, 8.311, 15.442], [0.399, 2.817, 23.035], [8.268, 6.184, 23.216], [6.555, 9.762, 21.515], [0.237, 0.544, 17.38], [1.532, 10.395, 15.299], [3.587, 6.574, 19.022], [2.27, 9.882, 17.756], [5.363, 1.102, 21.279], [4.857, 8.21, 18.962], [4.039, 8.04, 22.636], [1.729, 2.813, 21.509], [3.164, 1.154, 15.038], [2.552, 8.067, 21.222], [1.44, 9.764, 21.592], [0.912, 5.954, 18.997], [4.091, 0.854, 22.889], [10.074, 0.887, 19.245], [2.705, 1.34, 17.122], [9.461, 7.833, 22.793], [0.208, 6.244, 23.097], [6.246, 6.344, 19.531], [2.629, 4.606, 21.281], [0.293, 3.512, 17.279], [5.616, 1.544, 23.897], [4.574, 4.819, 19.18], [8.858, 6.02, 19.445], [8.486, 2.764, 23.597], [6.765, 6.132, 21.698], [7.596, 9.435, 17.713], [7.874, 0.674, 22.167], [5.831, 5.029, 13.586], [4.158, 4.741, 22.79], [7.692, 5.674, 13.752], [5.172, 8.143, 21.007], [8.488, 4.304, 17.643], [3.728, 2.987, 19.278], [3.315, 2.818, 22.959], [1.03, 8.194, 17.725], [3.82, 9.904, 18.997], [5.246, 4.687, 21.125], [5.387, 6.57, 23.072], [2.569, 0.949, 21.367], [1.522, 6.268, 21.528], [5.322, 4.551, 15.578], [9.116, 9.595, 19.118], [5.847, 4.097, 23.577], [6.886, 9.699, 15.418], [10.043, 7.656, 18.967], [3.91, 8.082, 13.841], [7.376, 5.996, 17.814], [6.676, 2.611, 22.657], [4.1, 6.264, 13.037], [8.993, 2.476, 19.573], [7.222, 2.843, 15.322], [4.195, 1.171, 19.779], [6.883, 7.534, 14.02], [3.418, 4.498, 13.725], [6.11, 7.951, 17.342], [7.475, 0.909, 17.378], [4.567, 10.35, 15.982], [2.226, 6.545, 17.332], [2.2, 3.032, 17.92], [4.447, 6.303, 15.618], [8.358, 8.811, 14.226], [4.114, 0.483, 13.426], [9.07, 3.188, 16.08], [0.919, 1.426, 12.655], [3.438, 8.246, 17.003], [6.225, 1.159, 15.847], [5.77, 4.574, 17.648], [9.337, 4.738, 14.849], [7.101, 5.579, 15.781]]}, "structure_after_r2SCAN": {"cell_angstrom": [10.5, 10.5, 29.0], "elements": "Si Si O O Si O Si O Si Si O O O O O O Si O O Si O O Si O O O O O Si O O O O Si O O Si Si O O Si O Si Si O O Si Si O O O O O O Si O O O O O O O Si O O Si O Si Si O O Si O O O O O O Hf O Hf O O O Hf O O O O O O O Hf O O Hf O O O Hf O Hf Hf Hf Hf O Hf O Hf Hf O Hf O O O O O Hf O O Hf Hf O O Hf Hf O O O O O O O O O Hf Hf O O O Hf O Hf Hf Sn O O Li O O O O O Sn Sn O Sn O Sn Li O Sn O O O", "tags": "010100001110000111011110010011111110011000011100010101100011100111101110222111122111211111221222111121221221211221212112212121111211122211211112111111111111111111111", "positions_angstrom": [[4.026, 0.804, 6.073], [8.662, 4.829, 10.313], [7.85, 9.579, 5.226], [8.04, 6.233, 9.755], [6.425, 9.243, 5.984], [7.815, 1.216, 8.44], [9.622, 6.257, 5.902], [5.628, 2.714, 8.72], [4.805, 7.998, 10.629], [2.833, 2.566, 10.55], [2.369, 6.01, 11.686], [0.784, 2.546, 5.382], [5.471, 4.987, 5.433], [0.204, 5.222, 5.201], [9.85, 6.064, 7.52], [5.913, 7.816, 9.454], [7.103, 2.218, 9.471], [1.679, 9.935, 9.39], [6.724, 6.075, 7.494], [6.596, 6.4, 9.063], [10.175, 4.659, 9.71], [3.614, 3.88, 10.113], [1.802, 3.617, 13.205], [9.876, 7.841, 5.555], [8.093, 5.905, 5.392], [4.76, 9.528, 11.222], [2.8, 4.302, 5.321], [1.184, 4.244, 7.394], [-0.273, 5.541, 14.362], [7.512, 1.336, 10.89], [1.538, 6.267, 9.089], [2.105, 1.963, 9.249], [4.28, 2.21, 15.536], [4.761, 4.066, 8.993], [5.629, 5.237, 9.62], [3.598, 0.368, 7.606], [8.024, 10.09, 8.35], [2.01, 6.981, 10.464], [5.181, 6.878, 11.706], [4.524, 2.376, 5.916], [1.084, 0.961, 5.685], [5.212, 10.276, 5.6], [9.383, 9.387, 5.796], [8.444, -0.017, 11.146], [9.235, 6.759, 13.818], [3.906, 1.473, 11.071], [1.238, 4.073, 5.782], [2.177, 0.593, 8.395], [4.113, 4.438, 7.574], [1.608, 2.252, 14.095], [6.049, 7.687, 5.586], [3.327, 7.804, 10.011], [2.629, 0.649, 5.204], [8.234, 9.536, 9.847], [-0.35, 0.014, 15.576], [6.734, 9.429, 7.586], [9.28, 9.691, 7.402], [1.032, 0.646, 7.272], [7.883, 3.589, 9.617], [1.732, 2.923, 11.698], [0.859, 8.088, 10.958], [10.432, 10.447, 5.103], [4.257, 4.004, 6.016], [8.057, 9.787, 12.537], [8.4, 4.81, 11.893], [1.02, 9.682, 10.836], [10.159, 0.098, 11.212], [0.467, 5.274, 8.414], [3.769, 0.091, 11.915], [0.631, 4.716, 13.297], [2.109, 10.295, 11.92], [6.55, 6.152, 5.899], [4.716, 9.159, 22.896], [7.181, 7.74, 21.553], [2.166, 9.283, 23.009], [9.193, 9.232, 15.431], [0.586, 5.894, 15.641], [-0.554, 0.524, 21.042], [9.4, 3.859, 18.926], [9.689, 9.31, 23.052], [9.017, 0.736, 22.699], [0.677, 9.646, 19.36], [-0.6, 7.524, 20.915], [0.545, 2.255, 19.318], [8.784, 4.074, 22.566], [2.583, 4.377, 17.149], [9.506, 1.337, 14.907], [8.166, 7.322, 17.266], [5.954, 9.147, 19.221], [-0.516, 4.15, 20.956], [2.277, 5.94, 22.937], [7.205, 3.888, 21.382], [4.642, 8.076, 15.265], [-0.219, 2.399, 22.846], [7.65, 5.766, 23.027], [5.937, 9.344, 21.326], [-0.193, 0.226, 17.186], [1.158, 10.109, 15.108], [3.078, 6.199, 18.88], [1.768, 9.511, 17.6], [4.745, 0.684, 21.09], [4.338, 7.829, 18.76], [3.42, 7.622, 22.447], [1.11, 2.395, 21.32], [2.811, 0.834, 14.937], [1.933, 7.649, 21.033], [0.822, 9.346, 21.403], [0.41, 5.619, 18.898], [3.472, 0.436, 22.7], [9.537, 0.538, 19.024], [2.277, 0.977, 16.984], [8.842, 7.415, 22.604], [-0.41, 5.826, 22.908], [5.738, 5.936, 19.33], [2.011, 4.188, 21.092], [-0.152, 3.203, 17.084], [4.998, 1.126, 23.708], [4.098, 4.461, 18.926], [8.356, 5.67, 19.198], [7.868, 2.346, 23.408], [6.146, 5.714, 21.509], [7.076, 9.092, 17.551], [7.256, 0.256, 21.978], [5.598, 4.678, 13.287], [3.54, 4.323, 22.601], [7.394, 5.419, 13.555], [4.574, 7.723, 20.814], [8.015, 3.941, 17.413], [3.265, 2.635, 19.054], [2.696, 2.4, 22.77], [0.525, 7.839, 17.556], [3.27, 9.503, 18.863], [4.633, 4.305, 20.926], [4.769, 6.152, 22.884], [1.95, 0.531, 21.178], [0.904, 5.85, 21.339], [4.998, 4.181, 15.246], [8.572, 9.248, 18.939], [5.228, 3.679, 23.388], [6.499, 9.408, 15.235], [9.514, 7.333, 18.786], [3.594, 8.0, 13.652], [6.905, 5.654, 17.583], [6.058, 2.193, 22.468], [3.9, 6.087, 12.994], [8.478, 2.138, 19.348], [6.821, 2.507, 15.087], [3.672, 0.8, 19.548], [6.576, 7.263, 13.91], [3.208, 4.237, 13.653], [5.638, 7.567, 17.152], [7.06, 0.569, 17.215], [4.189, 10.038, 15.939], [1.703, 6.201, 17.253], [1.727, 2.681, 17.732], [4.198, 6.029, 15.162], [8.026, 8.545, 14.048], [4.109, 0.42, 13.446], [8.669, 2.899, 15.834], [0.688, 1.3, 12.539], [2.974, 7.851, 16.837], [5.829, 0.848, 15.664], [5.266, 4.327, 17.338], [9.026, 4.41, 14.598], [6.775, 5.21, 15.543]]}, "run_times": ["melt and quench of 2 cells with the learned potential PET-MAD, 64 runs (165 atoms): 2,043 to 7,352 s each on 4 vCPUs (AMD EPYC, Intel Xeon).", "r²SCAN relaxation, 126 runs (165 atoms): 115 to 735 s each on 16 vCPUs (AMD EPYC, Intel Xeon).", "HSE06 single point, 3 runs (165 atoms): 440 to 572 s each on 16 vCPUs (AMD EPYC)."]}